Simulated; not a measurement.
{"material": "ScAg₄ on InGaAs₂(110)", "family": "metallic compounds on III–V and II–VI semiconductors", "design": {"semiconductor": "InGaAs2", "face": "(110)", "contact": "ScAg4"}, "name": "ScAg₄ on InGaAs₂(110)", "semiconductor": "InGaAs2", "semiconductor_face": "(110)", "contact": "ScAg4", "contact_structure": "relaxed from COD 2105374", "contact_space_group": "I4/m", "spin": "none, so any magnetic order is left out", "terminating_element": null, "segregated_element": null, "method": "Periodic cells of alternating semiconductor and contact, each with two interfaces and its own orientation of the contact, which takes the strain. The learned potential PET-MAD chose each cell's endings and arrangement. Our DFT code then relaxed all but the semiconductor's middle in r²SCAN (PAW, 480 eV). A barrier joins r²SCAN's Fermi level to the bulk's HSE06 band edges through the electrostatic potential in that middle, with spin–orbit coupling in the valence edge. It and the interface energy are means of the cell's two interfaces. The interface energy is against the bulk semiconductor and the strained contact, whose strain energy is the learned potential's, at the chemical potentials given, which are in the middle of any range that is left free, and against the pure element for any added atoms. That with no reservoir has each cell at the potentials that favour it least, of those that the two crystals allow with the difference between the two mixed elements held as given. A relaxation has settled once its forces are under 0.12 eV/Å and the next step promises under 0.03 eV, or once they are under 0.35 eV/Å and two steps have gained under 0.03 eV.", "check_against_measurements": {"summary": "This method failed its comparison with measurements on such contacts. Against 47 published barriers of cleanly laid contacts on III–V crystals, nearly all pure metals and two on an antimony-covered face, it was 0.30 eV off (root mean square), and 0.19 eV too low on average. The difference between two contacts on one crystal was 0.22 eV off, which is worse than the 0.17 eV of predicting none, though the difference between two semiconductors under one metal did beat that. These compounds, the ordered alloys and interface energies are unchecked. So these values are this method's, and aren't known to be a real contact's.", "properties": {}}, "notes": ["arsenic's chemical potential is against its layers as r²SCAN relaxed them, which lie much further apart than in grey arsenic", "every interface is clean and at 0 K; the search lets the outer 3 to 4 Å of each crystal mix, which for a reactive metal can take up most or all of the contact, as that may be only 11 Å thick", "the search is short and can miss the lowest arrangement, and the barriers have no image lowering or band bending", "the k-mesh is shifted to leave out the zone's centre, so states at a band's very edge aren't sampled; a negative barrier means that the Fermi level lies in the band, and its size is rough", "VASP supplied the band edges' small steps from the k-mesh to the true extrema, and the spin–orbit shift", "the two mixed elements' chemical potentials differ as the energies of formation of InAs and GaAs do, or as nearly as the contact allows", "InGaAs₂ is an ordered crystal, which stands for the alloy with equal parts"], "caution": "Some of these results are doubtful; see the notes after them.", "electron_barrier_eV": -0.44, "hole_barrier_eV": 0.96, "hse06_band_gap_eV": 0.52, "interface_energy_J_per_m2": 0.14, "interface_energy_with_no_reservoir_J_per_m2": 0.49, "values_are": "means over the cells", "cells_without_a_result": 0, "barrier_standard_error_eV": 0.1, "barrier_standard_error_is": "from the 0.14 eV by which such a contact's cells usually scatter", "chemical_potentials_against_the_elements_eV": {"In": -0.36, "Ga": -0.49, "As": -0.36, "Sc": -0.49, "Ag": -0.12}, "cells": [{"contact_face": "(101)", "contact_strains_percent": [0.3, -4.2], "area_angstrom2": 98.4, "formula": "Ag64As51Ga24In26Sc24", "electron_barrier_eV": -0.54, "hole_barrier_eV": 1.05, "interface_energy_J_per_m2": 0.16, "rough_electron_barriers_at_the_semiconductors_upper_and_lower_faces_from_the_field_in_its_middle_eV": [-0.65, -0.42], "depth_of_the_deepest_atom_whose_bonding_differs_from_the_bulks_angstrom": 4.1, "k_mesh": [4, 4, 1], "largest_force_eV_per_angstrom": 0.051, "relaxation_settled": true, "thickest_mixed_layer_angstrom": 3.2, "contact_atoms": 88, "contact_atoms_over_3.6_angstrom_from_the_semiconductors": 53, "structure_from_the_learned_potential": {"lattice_angstrom": [[8.308, 5.92, 0.0], [-8.308, 5.92, 0.0], [1.299, -2.908, 42.299]], "species": ["Ag", "Ag", "Ag", "Ag", "Ag", "Ag", "Ag", "Ag", "Ag", "Ag", "Ag", "Ag", "Ag", "Ag", "Ag", "Ag", "Sc", "Sc", "In", "Sc", "Ga", "In", "In", "As", "As", "As", "As", "Sc", "Sc", "As", "Sc", "As", "As", "As", "Ga", "Ga", "Ga", "As", "As", "As", "In", "As", "In", "In", "In", "Ga", "Ga", "Ga", "Ga", "As", "As", "As", "As", "As", "In", "As", "In", "As", "In", "As", "In", "Ga", "As", "Ga", "As", "Ga", "As", "Ga", "As", "As", "In", "As", "In", "As", "In", "As", "In", "Ga", "As", "Ga", "As", "Ga", "As", "Ga", "As", "As", "In", "As", "In", "As", "In", "As", "In", "Ga", "As", "Ga", "As", "Ga", "As", "Ga", "As", "As", "As", "As", "As", "In", "In", "In", "In", "Ga", "Ga", "Ga", "Ga", "As", "Sc", "As", "As", "As", "As", "As", "As", "In", "Sc", "Sc", "Sc", "Sc", "Sc", "In", "In", "Ag", "Ag", "Ag", "Ag", "Ag", "Ag", "Ag", "Ag", "Ag", "Ag", "Ag", "Ag", "Ag", "Ag", "Ag", "Ag", "Sc", "Sc", "Sc", "Sc", "Ag", "Ag", "Ag", "Ag", "Ag", "Ag", "Ag", "Ag", "Ag", "Ag", "Ag", "Ag", "Ag", "Ag", "Ag", "Ag", "Sc", "Sc", "Sc", "Sc", "Ag", "Ag", "Ag", "Ag", "Ag", "Ag", "Ag", "Ag", "Ag", "Ag", "Ag", "Ag", "Ag", "Ag", "Ag", "Ag", "Sc", "Sc", "Sc", "Sc"], "cartesian_positions_angstrom": [[0.829, 9.156, -18.189], [-1.255, 4.649, -18.01], [5.027, 6.173, -17.981], [-5.532, 7.518, -17.741], [-3.985, 5.062, -17.411], [2.272, 6.6, -17.358], [-1.857, 9.698, -17.231], [0.05, 2.001, -16.963], [-0.477, 7.13, -16.764], [-2.673, 2.639, -16.546], [3.571, 4.216, -16.515], [0.387, 11.085, -16.095], [0.731, 4.604, -16.051], [2.511, 9.071, -16.049], [-3.288, 7.722, -15.876], [-5.348, 5.846, -15.216], [5.841, 5.887, -15.122], [-2.074, 5.228, -15.05], [2.205, 2.456, -14.65], [2.137, 6.536, -14.38], [4.322, 8.328, -14.272], [-0.817, 8.176, -14.236], [-0.873, 2.336, -14.038], [3.941, 4.617, -13.654], [-0.432, 10.828, -13.512], [0.044, 4.824, -13.361], [-4.012, 4.759, -13.271], [1.881, 9.57, -13.207], [5.82, 4.613, -11.751], [6.265, 7.334, -11.673], [2.161, 4.583, -11.63], [1.927, 7.348, -11.641], [-2.262, 7.668, -11.591], [-6.175, 7.558, -11.576], [-0.284, 6.292, -11.32], [0.101, 0.307, -11.281], [-4.172, 6.145, -11.236], [4.118, 4.668, -9.489], [0.052, 4.597, -9.427], [-0.012, 10.495, -9.388], [-2.029, 2.942, -9.525], [-4.117, 4.578, -9.345], [2.107, 8.87, -9.442], [-2.149, 8.855, -9.189], [2.169, 2.832, -9.18], [0.065, 5.884, -7.281], [4.165, 5.941, -7.286], [-0.078, 11.814, -7.263], [-4.144, 5.858, -7.246], [6.227, 7.332, -7.355], [2.088, 7.307, -7.331], [-2.056, 7.21, -7.224], [-6.249, 7.182, -7.182], [-4.154, 4.557, -5.193], [2.077, 8.88, -5.193], [0.0, 10.478, -5.193], [-2.077, 8.88, -5.193], [0.0, 4.557, -5.193], [-2.077, 2.96, -5.193], [4.154, 4.557, -5.193], [2.077, 2.96, -5.193], [-4.154, 5.92, -3.116], [2.077, 7.283, -3.116], [-8.308, 5.92, -3.116], [-2.077, 7.283, -3.116], [0.0, 5.92, -3.116], [6.231, 7.283, -3.116], [4.154, 5.92, -3.116], [-6.231, 7.283, -3.116], [-4.154, 4.557, -1.038], [2.077, 8.88, -1.038], [0.0, 10.478, -1.038], [-2.077, 8.88, -1.038], [0.0, 4.557, -1.038], [-2.077, 2.96, -1.038], [4.154, 4.557, -1.038], [2.077, 2.96, -1.038], [-4.154, 5.92, 1.038], [2.077, 7.283, 1.038], [-8.308, 5.92, 1.038], [-2.077, 7.283, 1.038], [0.0, 5.92, 1.038], [6.231, 7.283, 1.038], [4.154, 5.92, 1.038], [-6.231, 7.283, 1.038], [-4.154, 4.557, 3.116], [2.077, 8.88, 3.116], [0.0, 10.478, 3.116], [-2.077, 8.88, 3.116], [0.0, 4.557, 3.116], [-2.077, 2.96, 3.116], [4.154, 4.557, 3.116], [2.077, 2.96, 3.116], [-4.154, 5.92, 5.193], [2.077, 7.283, 5.193], [-8.308, 5.92, 5.193], [-2.077, 7.283, 5.193], [0.0, 5.92, 5.193], [6.231, 7.283, 5.193], [4.154, 5.92, 5.193], [-6.231, 7.283, 5.193], [-4.149, 4.483, 7.189], [-0.046, 4.56, 7.282], [0.064, 10.588, 7.316], [4.128, 4.481, 7.293], [-1.892, 8.921, 7.183], [1.911, 2.852, 7.304], [2.041, 8.874, 7.314], [-2.088, 2.866, 7.38], [-4.149, 5.818, 9.199], [4.062, 6.098, 9.161], [0.154, 5.943, 9.305], [-0.076, 11.678, 9.571], [-2.009, 7.332, 9.411], [-4.116, 8.857, 9.546], [-6.26, 7.313, 9.581], [6.244, 7.31, 9.61], [2.036, 7.539, 9.636], [-3.757, 4.13, 11.01], [3.764, 4.757, 11.306], [0.036, 4.854, 11.524], [0.43, 10.104, 11.648], [4.007, 7.48, 11.703], [-2.287, 6.161, 11.841], [-1.493, 2.747, 11.947], [1.841, 2.898, 11.99], [1.042, 7.314, 12.485], [6.059, 4.996, 12.692], [-5.238, 6.166, 12.771], [0.32, 0.821, 13.438], [-1.46, 8.302, 13.57], [-3.75, 3.817, 13.652], [2.634, 5.178, 13.671], [-4.29, 8.615, 14.148], [1.724, 10.008, 14.196], [-0.322, 5.572, 14.266], [5.872, 7.254, 14.259], [3.125, 7.613, 14.813], [-3.004, 6.186, 14.912], [1.112, 3.129, 14.878], [-0.9, 10.595, 15.12], [-5.837, 6.542, 15.638], [0.431, 7.999, 15.691], [-1.666, 3.604, 15.65], [4.633, 5.067, 15.673], [1.788, 5.534, 16.379], [-2.369, 8.509, 16.453], [-4.463, 4.055, 16.396], [-0.304, 1.15, 16.439], [-1.052, 6.0, 17.114], [3.106, 3.033, 17.045], [1.063, 10.439, 17.126], [5.165, 7.484, 17.091], [0.317, 3.536, 17.821], [-3.85, 6.476, 17.814], [2.399, 7.948, 17.837], [6.564, 5.012, 17.888], [-0.374, 8.408, 18.558], [3.773, 5.437, 18.51], [-6.6, 6.924, 18.52], [-2.458, 3.961, 18.522], [0.97, 5.921, 19.259], [-3.191, 8.874, 19.269], [-5.233, 4.43, 19.273], [-1.078, 1.486, 19.269], [2.311, 3.41, 19.946], [-1.859, 6.381, 19.986], [4.417, 7.861, 19.976], [0.273, 10.815, 20.012], [-0.5, 3.899, 20.688], [-4.645, 6.836, 20.698], [1.6, 8.317, 20.707], [5.758, 5.354, 20.687], [0.889, 1.377, 21.424], [-3.279, 4.369, 21.475], [2.957, 5.821, 21.379], [-1.218, 8.791, 21.45], [0.13, 6.296, 22.102], [4.309, 3.296, 22.109], [-6.009, 4.79, 22.155], [-1.868, 1.848, 22.088], [1.514, 3.776, 22.789], [-2.651, 6.746, 22.952], [3.641, 8.244, 22.846], [-0.488, 11.195, 22.903], [-5.462, 7.157, 23.586], [-1.327, 4.282, 23.591], [4.993, 5.71, 23.493], [0.821, 8.751, 23.549]]}, "structure_relaxed_in_r2scan": {"lattice_angstrom": [[8.308, 5.92, 0.0], [-8.308, 5.92, 0.0], [1.321, -2.86, 42.257]], "species": ["Ag", "Ag", "Ag", "Ag", "Ag", "Ag", "Ag", "Ag", "Ag", "Ag", "Ag", "Ag", "Ag", "Ag", "Ag", "Ag", "Sc", "Sc", "In", "Sc", "Ga", "In", "In", "As", "As", "As", "As", "Sc", "Sc", "As", "Sc", "As", "As", "As", "Ga", "Ga", "Ga", "As", "As", "As", "In", "As", "In", "In", "In", "Ga", "Ga", "Ga", "Ga", "As", "As", "As", "As", "As", "In", "As", "In", "As", "In", "As", "In", "Ga", "As", "Ga", "As", "Ga", "As", "Ga", "As", "As", "In", "As", "In", "As", "In", "As", "In", "Ga", "As", "Ga", "As", "Ga", "As", "Ga", "As", "As", "In", "As", "In", "As", "In", "As", "In", "Ga", "As", "Ga", "As", "Ga", "As", "Ga", "As", "As", "As", "As", "As", "In", "In", "In", "In", "Ga", "Ga", "Ga", "Ga", "As", "Sc", "As", "As", "As", "As", "As", "As", "In", "Sc", "Sc", "Sc", "Sc", "Sc", "In", "In", "Ag", "Ag", "Ag", "Ag", "Ag", "Ag", "Ag", "Ag", "Ag", "Ag", "Ag", "Ag", "Ag", "Ag", "Ag", "Ag", "Sc", "Sc", "Sc", "Sc", "Ag", "Ag", "Ag", "Ag", "Ag", "Ag", "Ag", "Ag", "Ag", "Ag", "Ag", "Ag", "Ag", "Ag", "Ag", "Ag", "Sc", "Sc", "Sc", "Sc", "Ag", "Ag", "Ag", "Ag", "Ag", "Ag", "Ag", "Ag", "Ag", "Ag", "Ag", "Ag", "Ag", "Ag", "Ag", "Ag", "Sc", "Sc", "Sc", "Sc"], "cartesian_positions_angstrom": [[0.817, 9.124, -18.159], [-1.286, 4.636, -18.002], [5.016, 6.171, -17.968], [-5.53, 7.503, -17.735], [-4.007, 5.061, -17.399], [2.229, 6.593, -17.364], [-1.861, 9.692, -17.203], [0.025, 2.037, -17.092], [-0.513, 7.111, -16.772], [-2.677, 2.642, -16.526], [3.582, 4.24, -16.504], [0.423, 11.148, -16.13], [0.705, 4.597, -16.051], [2.491, 9.026, -16.001], [-3.288, 7.72, -15.855], [-5.277, 5.797, -15.17], [5.854, 5.907, -15.108], [-2.085, 5.23, -15.035], [2.159, 2.414, -14.811], [2.123, 6.543, -14.369], [4.329, 8.311, -14.242], [-0.694, 8.225, -14.295], [-0.832, 2.31, -14.053], [3.959, 4.633, -13.673], [-0.415, 10.863, -13.516], [0.043, 4.817, -13.341], [-3.97, 4.708, -13.203], [1.89, 9.591, -13.147], [5.812, 4.634, -11.787], [6.252, 7.338, -11.637], [2.19, 4.597, -11.698], [1.966, 7.324, -11.616], [-2.242, 7.68, -11.592], [-6.165, 7.564, -11.599], [-0.27, 6.288, -11.289], [0.102, 0.315, -11.289], [-4.16, 6.165, -11.235], [4.118, 4.644, -9.47], [0.016, 4.598, -9.382], [-0.015, 10.501, -9.376], [-2.062, 2.953, -9.525], [-4.135, 4.598, -9.328], [2.095, 8.877, -9.448], [-2.146, 8.86, -9.206], [2.13, 2.85, -9.215], [0.052, 5.89, -7.288], [4.159, 5.922, -7.323], [-0.066, 11.821, -7.28], [-4.153, 5.878, -7.252], [6.218, 7.332, -7.336], [2.088, 7.311, -7.316], [-2.061, 7.225, -7.219], [-6.253, 7.206, -7.187], [-4.154, 4.557, -5.193], [2.077, 8.88, -5.193], [0.0, 10.478, -5.193], [-2.077, 8.88, -5.193], [0.0, 4.557, -5.193], [-2.077, 2.96, -5.193], [4.154, 4.557, -5.193], [2.077, 2.96, -5.193], [-4.154, 5.92, -3.116], [2.077, 7.283, -3.116], [-8.308, 5.92, -3.116], [-2.077, 7.283, -3.116], [0.0, 5.92, -3.116], [6.231, 7.283, -3.116], [4.154, 5.92, -3.116], [-6.231, 7.283, -3.116], [-4.154, 4.557, -1.038], [2.077, 8.88, -1.038], [0.0, 10.478, -1.038], [-2.077, 8.88, -1.038], [0.0, 4.557, -1.038], [-2.077, 2.96, -1.038], [4.154, 4.557, -1.038], [2.077, 2.96, -1.038], [-4.154, 5.92, 1.038], [2.077, 7.283, 1.038], [-8.308, 5.92, 1.038], [-2.077, 7.283, 1.038], [0.0, 5.92, 1.038], [6.231, 7.283, 1.038], [4.154, 5.92, 1.038], [-6.231, 7.283, 1.038], [-4.154, 4.557, 3.116], [2.077, 8.88, 3.116], [0.0, 10.478, 3.116], [-2.077, 8.88, 3.116], [0.0, 4.557, 3.116], [-2.077, 2.96, 3.116], [4.154, 4.557, 3.116], [2.077, 2.96, 3.116], [-4.154, 5.92, 5.193], [2.077, 7.283, 5.193], [-8.308, 5.92, 5.193], [-2.077, 7.283, 5.193], [0.0, 5.92, 5.193], [6.231, 7.283, 5.193], [4.154, 5.92, 5.193], [-6.231, 7.283, 5.193], [-4.156, 4.474, 7.166], [-0.051, 4.568, 7.278], [0.041, 10.582, 7.287], [4.106, 4.488, 7.286], [-1.932, 8.929, 7.192], [1.91, 2.854, 7.326], [2.025, 8.873, 7.338], [-2.085, 2.86, 7.416], [-4.146, 5.815, 9.186], [4.036, 6.081, 9.188], [0.127, 5.951, 9.328], [-0.08, 11.633, 9.604], [-2.035, 7.323, 9.36], [-4.134, 8.832, 9.556], [-6.278, 7.294, 9.568], [6.243, 7.269, 9.6], [2.009, 7.538, 9.633], [-3.755, 4.153, 10.994], [3.74, 4.729, 11.297], [-0.002, 4.872, 11.533], [0.388, 10.05, 11.682], [4.0, 7.494, 11.744], [-2.307, 6.202, 11.841], [-1.511, 2.718, 11.899], [1.81, 2.915, 11.958], [1.055, 7.277, 12.498], [6.02, 4.962, 12.731], [-5.248, 6.158, 12.801], [0.326, 0.811, 13.419], [-1.41, 8.312, 13.564], [-3.714, 3.816, 13.631], [2.665, 5.17, 13.693], [-4.273, 8.601, 14.144], [1.739, 9.991, 14.191], [-0.294, 5.564, 14.281], [5.9, 7.243, 14.249], [3.154, 7.616, 14.808], [-2.987, 6.179, 14.907], [1.13, 3.12, 14.869], [-0.881, 10.606, 15.13], [-5.82, 6.549, 15.641], [0.455, 8.007, 15.701], [-1.646, 3.604, 15.654], [4.659, 5.075, 15.679], [1.813, 5.53, 16.401], [-2.353, 8.509, 16.443], [-4.454, 4.072, 16.386], [-0.286, 1.163, 16.449], [-1.049, 5.996, 17.118], [3.106, 3.023, 17.044], [1.064, 10.446, 17.124], [5.168, 7.485, 17.097], [0.326, 3.545, 17.817], [-3.84, 6.482, 17.802], [2.412, 7.962, 17.83], [6.572, 5.019, 17.886], [-0.368, 8.405, 18.55], [3.778, 5.434, 18.505], [-6.595, 6.921, 18.52], [-2.458, 3.961, 18.51], [0.982, 5.925, 19.244], [-3.186, 8.875, 19.241], [-5.224, 4.439, 19.262], [-1.074, 1.494, 19.258], [2.312, 3.411, 19.928], [-1.856, 6.392, 19.976], [4.414, 7.873, 19.976], [0.278, 10.824, 20.005], [-0.508, 3.911, 20.672], [-4.638, 6.847, 20.685], [1.598, 8.325, 20.692], [5.758, 5.366, 20.673], [0.887, 1.394, 21.408], [-3.285, 4.395, 21.468], [2.96, 5.836, 21.366], [-1.229, 8.811, 21.419], [0.141, 6.303, 22.088], [4.31, 3.31, 22.079], [-6.013, 4.811, 22.142], [-1.878, 1.871, 22.07], [1.512, 3.796, 22.753], [-2.632, 6.783, 22.932], [3.638, 8.266, 22.818], [-0.499, 11.219, 22.859], [-5.458, 7.193, 23.542], [-1.336, 4.32, 23.558], [4.987, 5.743, 23.472], [0.804, 8.753, 23.477]]}}, {"contact_face": "(101)", "contact_strains_percent": [0.3, -4.2], "area_angstrom2": 98.4, "formula": "Ag63As51Ga24In24Sc22", "electron_barrier_eV": -0.34, "hole_barrier_eV": 0.86, "interface_energy_J_per_m2": 0.13, "k_mesh": [4, 4, 1], "largest_force_eV_per_angstrom": 0.097, "relaxation_settled": true, "thickest_mixed_layer_angstrom": 1.7, "contact_atoms": 85, "contact_atoms_over_3.6_angstrom_from_the_semiconductors": 54, "structure_from_the_learned_potential": {"lattice_angstrom": [[8.308, 5.92, 0.0], [-8.308, 5.92, 0.0], [-3.331, -2.568, 41.242]], "species": ["Ag", "Ag", "Ag", "Ag", "Ag", "Ag", "Ag", "Ag", "Ag", "Ag", "Ag", "Ag", "Ag", "Ag", "Ag", "In", "Sc", "In", "Sc", "Sc", "As", "In", "Sc", "As", "Sc", "As", "As", "As", "As", "As", "Ga", "As", "Ga", "Ga", "Ga", "As", "In", "As", "In", "As", "In", "As", "In", "Ga", "Ga", "Ga", "Ga", "As", "As", "As", "As", "As", "In", "As", "In", "As", "In", "As", "In", "Ga", "As", "Ga", "As", "Ga", "As", "Ga", "As", "As", "In", "As", "In", "As", "In", "As", "In", "Ga", "As", "Ga", "As", "Ga", "As", "Ga", "As", "As", "In", "As", "In", "As", "In", "As", "In", "Ga", "As", "Ga", "As", "Ga", "As", "Ga", "As", "As", "As", "As", "As", "In", "In", "In", "In", "Ga", "Ga", "Ga", "Ga", "As", "As", "As", "As", "As", "Sc", "As", "Sc", "As", "In", "Sc", "Sc", "Sc", "Ag", "Ag", "Ag", "Ag", "Ag", "Ag", "Ag", "Ag", "Ag", "Ag", "Ag", "Ag", "Ag", "Ag", "Ag", "Ag", "Sc", "Sc", "Sc", "Sc", "Ag", "Ag", "Ag", "Ag", "Ag", "Ag", "Ag", "Ag", "Ag", "Ag", "Ag", "Ag", "Ag", "Ag", "Ag", "Ag", "Sc", "Sc", "Sc", "Sc", "Ag", "Ag", "Ag", "Ag", "Ag", "Ag", "Ag", "Ag", "Ag", "Ag", "Ag", "Ag", "Ag", "Ag", "Ag", "Ag", "Sc", "Sc", "Sc", "Sc"], "cartesian_positions_angstrom": [[3.048, 2.479, -17.68], [7.155, 5.444, -17.617], [-3.179, 3.971, -17.559], [0.995, 6.956, -17.575], [0.911, 4.124, -16.983], [-5.374, 5.575, -16.947], [4.991, 7.084, -16.855], [-1.193, 8.515, -16.714], [4.868, 4.247, -16.346], [-1.297, 5.725, -16.314], [0.734, 1.366, -16.19], [2.834, 8.701, -16.136], [0.652, 10.374, -15.75], [-3.688, 7.307, -15.577], [2.688, 5.922, -15.529], [-1.521, 2.979, -15.314], [6.767, 5.981, -14.569], [2.348, 3.072, -14.488], [0.82, 7.782, -14.206], [-6.036, 5.944, -13.888], [0.319, 5.048, -13.828], [-2.19, 8.846, -13.77], [-2.195, 5.835, -13.608], [4.324, 4.94, -13.534], [4.317, 7.755, -13.553], [0.124, 10.224, -13.165], [-4.206, 4.35, -13.044], [2.166, 7.397, -11.667], [6.223, 7.294, -11.65], [-6.256, 7.413, -11.635], [0.146, 5.929, -11.452], [-2.091, 7.316, -11.412], [0.006, 11.884, -11.294], [4.173, 5.884, -11.214], [-4.262, 5.954, -11.144], [0.01, 4.574, -9.399], [-2.049, 2.949, -9.492], [0.033, 10.482, -9.286], [2.084, 8.856, -9.451], [4.129, 4.5, -9.252], [2.039, 2.933, -9.399], [-4.147, 4.505, -9.209], [-2.045, 8.921, -9.297], [0.02, 5.913, -7.261], [-0.008, 11.857, -7.222], [4.155, 5.958, -7.222], [-4.155, 5.929, -7.209], [6.242, 7.318, -7.336], [2.072, 7.299, -7.32], [-6.235, 7.286, -7.299], [-2.064, 7.268, -7.277], [-4.154, 4.557, -5.193], [2.077, 8.88, -5.193], [0.0, 10.478, -5.193], [-2.077, 8.88, -5.193], [0.0, 4.557, -5.193], [-2.077, 2.96, -5.193], [4.154, 4.557, -5.193], [2.077, 2.96, -5.193], [-4.154, 5.92, -3.116], [2.077, 7.283, -3.116], [-8.308, 5.92, -3.116], [-2.077, 7.283, -3.116], [0.0, 5.92, -3.116], [6.231, 7.283, -3.116], [4.154, 5.92, -3.116], [-6.231, 7.283, -3.116], [-4.154, 4.557, -1.038], [2.077, 8.88, -1.038], [0.0, 10.478, -1.038], [-2.077, 8.88, -1.038], [0.0, 4.557, -1.038], [-2.077, 2.96, -1.038], [4.154, 4.557, -1.038], [2.077, 2.96, -1.038], [-4.154, 5.92, 1.038], [2.077, 7.283, 1.038], [-8.308, 5.92, 1.038], [-2.077, 7.283, 1.038], [0.0, 5.92, 1.038], [6.231, 7.283, 1.038], [4.154, 5.92, 1.038], [-6.231, 7.283, 1.038], [-4.154, 4.557, 3.116], [2.077, 8.88, 3.116], [0.0, 10.478, 3.116], [-2.077, 8.88, 3.116], [0.0, 4.557, 3.116], [-2.077, 2.96, 3.116], [4.154, 4.557, 3.116], [2.077, 2.96, 3.116], [-4.154, 5.92, 5.193], [2.077, 7.283, 5.193], [-8.308, 5.92, 5.193], [-2.077, 7.283, 5.193], [0.0, 5.92, 5.193], [6.231, 7.283, 5.193], [4.154, 5.92, 5.193], [-6.231, 7.283, 5.193], [0.066, 10.411, 7.168], [4.159, 4.459, 7.206], [-4.232, 4.55, 7.264], [-0.003, 4.561, 7.264], [-2.123, 3.011, 7.254], [-2.034, 8.823, 7.305], [2.028, 2.894, 7.32], [2.114, 8.704, 7.438], [-0.021, 11.987, 8.993], [-4.227, 5.929, 9.288], [4.468, 5.573, 9.319], [-0.082, 5.862, 9.351], [6.232, 7.422, 9.44], [-2.135, 7.328, 9.542], [-6.24, 7.46, 9.651], [2.04, 7.176, 9.784], [-0.269, 10.341, 10.722], [2.463, 4.083, 10.835], [-4.275, 4.3, 11.193], [4.274, 7.438, 11.347], [-0.174, 4.284, 11.366], [-2.81, 9.737, 11.462], [-0.148, 1.49, 11.626], [-2.243, 6.085, 11.905], [1.654, 9.211, 12.025], [-4.645, 7.98, 12.799], [1.562, 6.397, 12.747], [-2.384, 3.345, 12.972], [-0.477, 10.884, 13.193], [1.465, 3.592, 13.563], [-4.732, 5.187, 13.623], [-0.605, 8.03, 13.617], [5.689, 6.58, 13.66], [-6.944, 6.771, 14.222], [3.449, 8.183, 14.21], [-2.78, 9.69, 14.348], [-0.712, 5.25, 14.301], [3.313, 5.378, 14.808], [-2.901, 6.883, 14.919], [1.323, 9.862, 15.018], [-0.786, 2.423, 15.038], [1.161, 7.058, 15.658], [7.387, 5.577, 15.867], [-3.041, 4.064, 15.758], [3.175, 2.592, 15.677], [-1.081, 8.682, 16.454], [5.096, 7.179, 16.438], [-5.247, 5.736, 16.435], [1.0, 4.265, 16.407], [-1.196, 5.901, 17.145], [4.99, 4.409, 17.133], [2.941, 8.853, 17.165], [0.898, 1.472, 17.192], [0.77, 10.475, 17.903], [-1.325, 3.065, 17.851], [-3.407, 7.511, 17.824], [2.808, 6.033, 17.815], [0.634, 7.676, 18.572], [6.854, 6.204, 18.617], [-3.51, 4.727, 18.579], [2.716, 3.249, 18.563], [0.501, 4.878, 19.292], [-1.591, 9.321, 19.296], [4.645, 7.844, 19.288], [-5.713, 6.363, 19.309], [-1.718, 6.525, 20.003], [4.49, 5.045, 19.996], [2.447, 9.479, 20.025], [0.364, 2.076, 20.012], [-1.831, 3.746, 20.739], [-3.919, 8.172, 20.736], [2.315, 6.699, 20.741], [0.252, 11.124, 20.745], [0.123, 8.31, 21.441], [6.347, 6.817, 21.42], [-4.026, 5.34, 21.463], [2.195, 3.863, 21.429], [0.033, 5.547, 22.187], [-2.094, 9.961, 22.156], [4.182, 8.475, 22.139], [-6.205, 6.971, 22.174], [-0.136, 2.743, 22.81], [-2.222, 7.147, 22.831], [3.994, 5.677, 22.85], [1.962, 10.098, 22.866]]}, "structure_relaxed_in_r2scan": {"lattice_angstrom": [[8.308, 5.92, 0.0], [-8.308, 5.92, 0.0], [-3.309, -2.531, 41.208]], "species": ["Ag", "Ag", "Ag", "Ag", "Ag", "Ag", "Ag", "Ag", "Ag", "Ag", "Ag", "Ag", "Ag", "Ag", "Ag", "In", "Sc", "In", "Sc", "Sc", "As", "In", "Sc", "As", "Sc", "As", "As", "As", "As", "As", "Ga", "As", "Ga", "Ga", "Ga", "As", "In", "As", "In", "As", "In", "As", "In", "Ga", "Ga", "Ga", "Ga", "As", "As", "As", "As", "As", "In", "As", "In", "As", "In", "As", "In", "Ga", "As", "Ga", "As", "Ga", "As", "Ga", "As", "As", "In", "As", "In", "As", "In", "As", "In", "Ga", "As", "Ga", "As", "Ga", "As", "Ga", "As", "As", "In", "As", "In", "As", "In", "As", "In", "Ga", "As", "Ga", "As", "Ga", "As", "Ga", "As", "As", "As", "As", "As", "In", "In", "In", "In", "Ga", "Ga", "Ga", "Ga", "As", "As", "As", "As", "As", "Sc", "As", "Sc", "As", "In", "Sc", "Sc", "Sc", "Ag", "Ag", "Ag", "Ag", "Ag", "Ag", "Ag", "Ag", "Ag", "Ag", "Ag", "Ag", "Ag", "Ag", "Ag", "Ag", "Sc", "Sc", "Sc", "Sc", "Ag", "Ag", "Ag", "Ag", "Ag", "Ag", "Ag", "Ag", "Ag", "Ag", "Ag", "Ag", "Ag", "Ag", "Ag", "Ag", "Sc", "Sc", "Sc", "Sc", "Ag", "Ag", "Ag", "Ag", "Ag", "Ag", "Ag", "Ag", "Ag", "Ag", "Ag", "Ag", "Ag", "Ag", "Ag", "Ag", "Sc", "Sc", "Sc", "Sc"], "cartesian_positions_angstrom": [[3.044, 2.452, -17.675], [7.136, 5.441, -17.617], [-3.198, 3.964, -17.51], [0.982, 6.932, -17.584], [0.888, 4.093, -17.026], [-5.388, 5.579, -16.928], [4.978, 7.075, -16.807], [-1.184, 8.518, -16.75], [4.88, 4.22, -16.354], [-1.298, 5.725, -16.307], [0.676, 1.342, -16.204], [2.838, 8.689, -16.142], [0.665, 10.376, -15.753], [-3.654, 7.278, -15.551], [2.638, 5.892, -15.504], [-1.503, 3.012, -15.285], [6.777, 5.98, -14.596], [2.38, 3.033, -14.634], [0.716, 7.822, -14.313], [-5.997, 5.935, -13.896], [0.344, 5.084, -13.817], [-2.228, 8.846, -13.739], [-2.191, 5.836, -13.581], [4.337, 4.971, -13.541], [4.308, 7.781, -13.608], [0.136, 10.259, -13.151], [-4.2, 4.34, -12.967], [2.145, 7.406, -11.671], [6.225, 7.306, -11.629], [-6.258, 7.403, -11.602], [0.144, 5.927, -11.45], [-2.097, 7.298, -11.362], [0.006, 11.878, -11.288], [4.17, 5.915, -11.225], [-4.263, 5.954, -11.132], [0.013, 4.584, -9.374], [-2.05, 2.964, -9.512], [0.033, 10.489, -9.269], [2.088, 8.863, -9.481], [4.126, 4.521, -9.249], [2.042, 2.94, -9.406], [-4.148, 4.515, -9.192], [-2.05, 8.935, -9.302], [0.023, 5.92, -7.274], [-0.01, 11.861, -7.233], [4.156, 5.964, -7.237], [-4.157, 5.936, -7.216], [6.24, 7.329, -7.337], [2.075, 7.313, -7.322], [-6.235, 7.294, -7.29], [-2.068, 7.277, -7.271], [-4.154, 4.557, -5.193], [2.077, 8.88, -5.193], [0.0, 10.478, -5.193], [-2.077, 8.88, -5.193], [0.0, 4.557, -5.193], [-2.077, 2.96, -5.193], [4.154, 4.557, -5.193], [2.077, 2.96, -5.193], [-4.154, 5.92, -3.116], [2.077, 7.283, -3.116], [-8.308, 5.92, -3.116], [-2.077, 7.283, -3.116], [0.0, 5.92, -3.116], [6.231, 7.283, -3.116], [4.154, 5.92, -3.116], [-6.231, 7.283, -3.116], [-4.154, 4.557, -1.038], [2.077, 8.88, -1.038], [0.0, 10.478, -1.038], [-2.077, 8.88, -1.038], [0.0, 4.557, -1.038], [-2.077, 2.96, -1.038], [4.154, 4.557, -1.038], [2.077, 2.96, -1.038], [-4.154, 5.92, 1.038], [2.077, 7.283, 1.038], [-8.308, 5.92, 1.038], [-2.077, 7.283, 1.038], [0.0, 5.92, 1.038], [6.231, 7.283, 1.038], [4.154, 5.92, 1.038], [-6.231, 7.283, 1.038], [-4.154, 4.557, 3.116], [2.077, 8.88, 3.116], [0.0, 10.478, 3.116], [-2.077, 8.88, 3.116], [0.0, 4.557, 3.116], [-2.077, 2.96, 3.116], [4.154, 4.557, 3.116], [2.077, 2.96, 3.116], [-4.154, 5.92, 5.193], [2.077, 7.283, 5.193], [-8.308, 5.92, 5.193], [-2.077, 7.283, 5.193], [0.0, 5.92, 5.193], [6.231, 7.283, 5.193], [4.154, 5.92, 5.193], [-6.231, 7.283, 5.193], [0.062, 10.428, 7.168], [4.155, 4.455, 7.199], [-4.229, 4.539, 7.241], [0.009, 4.551, 7.234], [-2.111, 3.002, 7.291], [-2.029, 8.823, 7.344], [2.027, 2.875, 7.34], [2.096, 8.711, 7.456], [-0.015, 11.9, 9.107], [-4.22, 5.915, 9.288], [4.414, 5.634, 9.294], [-0.08, 5.842, 9.343], [6.257, 7.402, 9.444], [-2.124, 7.306, 9.543], [-6.247, 7.437, 9.635], [2.02, 7.207, 9.76], [-0.396, 10.087, 10.648], [2.447, 4.057, 10.811], [-4.266, 4.309, 11.188], [4.266, 7.485, 11.31], [-0.169, 4.3, 11.338], [-2.93, 10.065, 11.626], [-0.195, 1.559, 11.712], [-2.223, 6.109, 11.918], [1.637, 9.202, 12.003], [-4.597, 8.025, 12.802], [1.538, 6.376, 12.767], [-2.409, 3.391, 12.989], [-0.446, 10.865, 13.119], [1.457, 3.583, 13.554], [-4.726, 5.193, 13.612], [-0.593, 8.036, 13.625], [5.698, 6.571, 13.594], [-6.936, 6.759, 14.193], [3.456, 8.17, 14.192], [-2.732, 9.685, 14.408], [-0.709, 5.253, 14.323], [3.329, 5.365, 14.777], [-2.897, 6.876, 14.918], [1.338, 9.856, 14.986], [-0.784, 2.415, 15.021], [1.18, 7.05, 15.666], [7.405, 5.567, 15.832], [-3.056, 4.055, 15.774], [3.163, 2.591, 15.68], [-1.069, 8.674, 16.476], [5.084, 7.157, 16.409], [-5.263, 5.742, 16.432], [0.992, 4.265, 16.408], [-1.198, 5.897, 17.154], [4.999, 4.411, 17.133], [2.941, 8.852, 17.156], [0.885, 1.479, 17.179], [0.768, 10.463, 17.888], [-1.336, 3.052, 17.84], [-3.405, 7.501, 17.815], [2.808, 6.024, 17.81], [0.641, 7.666, 18.564], [6.854, 6.182, 18.582], [-3.509, 4.726, 18.561], [2.72, 3.245, 18.54], [0.5, 4.867, 19.286], [-1.593, 9.312, 19.289], [4.653, 7.85, 19.26], [-5.712, 6.381, 19.285], [-1.717, 6.531, 19.998], [4.495, 5.057, 19.975], [2.455, 9.502, 20.013], [0.346, 2.07, 20.001], [-1.826, 3.757, 20.732], [-3.912, 8.188, 20.724], [2.324, 6.721, 20.716], [0.254, 11.133, 20.718], [0.133, 8.315, 21.42], [6.345, 6.813, 21.39], [-4.014, 5.354, 21.442], [2.202, 3.86, 21.393], [0.069, 5.561, 22.152], [-2.078, 9.982, 22.131], [4.192, 8.487, 22.096], [-6.197, 6.97, 22.135], [-0.123, 2.754, 22.782], [-2.203, 7.184, 22.807], [3.957, 5.69, 22.816], [1.971, 10.112, 22.83]]}}], "notes_on_the_results": {"notes": ["at electron barriers under 0.17 eV the Fermi level is inside r²SCAN's own conduction band, whose electrons may hold the barrier up", "in all of its cells the two crystals have mixed, so the interface isn't abrupt: the barrier there is that of the mixed layer found, and not of the contact's own crystal and face, and the interface energy includes the heat of that reaction, as far as this thin cell and short search let it go", "the search could add or remove atoms at the chemical potentials given, as if from a reservoir, and the interface energy includes what that gained; had the two crystals been their only source, with pure elements left over or the alloy's proportions shifted, the same cells would give 0.49 J/m², or less if those elements reacted in turn", "the calculated gap is 0.2 to 0.4 eV narrower than the measured one"]}, "run_times": ["structure search with the learned potential PET-MAD, 4 runs (184 to 192 atoms): 679 to 1,152 s each on 16 vCPUs (AMD EPYC).", "r²SCAN relaxation in our DFT code, 2 runs (184 to 189 atoms): 179 to 268 s each on 60 vCPUs (AMD EPYC).", "r²SCAN single point in our DFT code (189 atoms): 1,305 s on 60 vCPUs (AMD EPYC).", "r²SCAN single point in our DFT code (184 atoms): 351 s on 60 vCPUs (AMD EPYC)."]}